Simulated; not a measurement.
{"formula": "NaAgMoCl6", "space_group": "P-31c", "property": "band gap", "method": {"name": "HSE06, without phonons or spin–orbit coupling", "program": "dft", "known_error": "In our one test on a magnet of a 4d or 5d metal HSE06's gap was about 2 eV wider than the measured one, and in 44 magnetic insulators of 3d metals it missed by 0.7 eV on average."}, "notes": ["The least direct gap is taken within one spin.", "An atomic sphere holds only a third to three quarters of a 4d or 5d ion's spin.", "The remaining notes are on the crystal's structure and ground state.", "The gap in r²SCAN+U may be too narrow, but a U on Mo or W can also open a gap in a crystal that is really a metal.", "r²SCAN+U can choose the wrong magnetic order, or give one to a crystal that really has none."], "caution": "The crystal's structure or ground state is in some doubt; see the notes after the results.", "structure": {"cell": {"a": 6.635, "c": 11.511}, "sites": [["Na", "2c", "1/3", "2/3", 0.25], ["Ag", "2b", 0, 0, 0], ["Mo", "2d", "2/3", "1/3", 0.25], ["Cl", "12i", 0.0388, 0.3697, 0.6287]], "relaxed_in": "r²SCAN+U (U = 2.7 eV on Mo)", "starting_structure": "a calculated one from the Alexandria database"}, "values": {"band_gap_eV": 1.29, "gap_type": "indirect, but nearly direct", "valence_top_at": "M", "conduction_bottom_at": "Γ", "least_direct_gap_eV": 1.31, "least_direct_gap_at": "Γ", "sizes_of_the_largest_moments_within_atomic_spheres_μB": {"Mo": 1.41}}, "ground_state": {"method": "r²SCAN+U", "program": "dft", "energy_above_hull_meV_per_atom": 33, "band_gap_eV": 0.69, "magnetic_order": "ferromagnetic", "kind_of_order_is_decided_in_this_method": false}, "notes_on_the_results": {"notes": ["Both edges belong to the majority spin.", "The remaining notes are on the crystal's structure and ground state.", "The magnetic order is undecided, since the lowest states are too close to rank with confidence.", "The gap depends on the order: in r²SCAN+U and on the same k-points, another state, with opposed spins and no net moment, has a gap that is 0.20 eV wider."]}, "run_times": {"this_property": ["HSE06 single point (18 atoms, 32 k-points, spin-polarised): 55 s on 16 vCPUs (Intel Xeon)."]}}